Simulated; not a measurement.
{"layers_of": "Cp", "formula": "C5H5", "series": "Only the coverage changes.", "abbreviations": {"Cp": "cyclopentadienyl, C5H5"}, "face": "IrSi(011)", "about": "Part of a network of reactions for the thermal atomic layer deposition of IrSi on itself. The slab was cut from the crystal at rev-vdW-DF2's lattice (a = 5.556, b = 3.295, c = 6.265 Å), and is 7.4 Å thick, with its lowest 50% of atoms held and Si outermost. In rev-vdW-DF2 it had the lowest surface energy, by only 1 to 3%, of 38 endings of 9 low-index faces that aren't polar, each in its smallest cell, at chemical potentials midway between those of the film's equilibria with its two neighbouring solids. In rev-vdW-DF2's tests of this slab with Cl, CO and an adatom, a finer k-mesh than the energies' moved an energy of adsorption by up to 0.03 eV (1.6%), and more held layers by 0.07 eV (4.1%), where the percentages are of those energies' mean size.", "method": "Plane-wave PAW DFT in our DFT code. rev-vdW-DF2 made the structures and vibrations, from starts that learned potentials proposed, and r²SCAN+rVV10, optB88-vdW and RPBE are single points on those structures. optB88-vdW is close kin to rev-vdW-DF2, so their agreement shows little. RPBE has no dispersion, so it binds large fragments too weakly, to the slab and to each other. A star marks what is adsorbed. Energies are electronic, with no zero-point energy unless they say so. PET-MAD ran with D3 dispersion. The slab is Ir48Si48, with its lowest 48 atoms held, in a cell of 1.57 nm² by 25 Å, with a dipole correction. Its k-mesh is 2×2 shifted for structures and 2×2 shifted for energies, which are extrapolated from a Gaussian smearing of 0.2 eV. Each energy had a search for lower electronic states. rev-vdW-DF2's also tested for a magnet, and the other methods have spin only where it found one. Each layer is the lowest that was found with every copy whole and touching the slab, and with no atom of the slab over about 1.8 Å from its site. It has to repeat with the cell, so an order that doesn't fit is missed. Copies may not come within bonding distance, of about 1.25 single bonds, except by metal, Si or B atoms, or as bare P. Nothing here tests a layer against breaking up, or against a compound of the film. The cell holds only a few copies, and some counts can't pack evenly in it. So where the binding jumps, and by how much, depends on the cell as well as on the ligand. ", "known_errors": ["Against 9 binding energies of H, O and small molecules on Ru, Rh and Ir, derived from measurements, the mean absolute error was 0.33 eV (29% of the mean size) in rev-vdW-DF2, 0.49 (43%) in r²SCAN+rVV10, 0.33 (29%) in optB88-vdW and 0.29 (25%) in RPBE. In rev-vdW-DF2, all of them were too strong. RPBE's error is mostly that of NH₃ and two alkanes, which it binds too weakly or not at all. In rev-vdW-DF2, 7 differences between them of over 0.2 eV (0.61 on average) were 25% off, and 100% had the right sign. So rev-vdW-DF2 missed our pass mark (0.2 eV and 25%, with differences under 50% off and 85% right in sign). Trends between faces are barely tested. No measured case had a halogen, a precursor or a large ligand, or was on Mo or a compound.", "Against the 7 densest layers seen in vacuum on Ru and Rh, the mean absolute error was 0.10 of a layer (17% of the mean size) in rev-vdW-DF2, 0.14 (23%) in r²SCAN+rVV10, 0.10 (17%) in optB88-vdW and 0.08 (14%) in RPBE. Ours end where one more molecule binds by under 30 kT, partly at assumed temperatures, and Cl's and Br's were 56% and 31% too dense in rev-vdW-DF2, though slow sticking may limit the measured ones. Against 2 measured falls of binding with coverage on Ru, the mean absolute error was 0.18 eV (41% of the mean size) in rev-vdW-DF2, 0.15 (34%) in r²SCAN+rVV10, 0.18 (40%) in optB88-vdW and 0.07 (16%) in RPBE. So rev-vdW-DF2 met our pass mark (20% in the layers, and 0.2 eV and 50% in the falls). No measured case was of a large ligand, or on Mo or a compound.", "For 42 random fragments and faces, a search twice as long from another seed differed by 0.010 eV a copy on average over 216 counts (4% of their mean change with coverage), and 0.24 at worst, where no atom of the slab had moved by over 0.8 Å. Where one had, it was 0.037 eV a copy on average over 69 counts (11% of their mean change with coverage), and 0.23 at worst.", "In 54 random cases with no spin in the narrower cells, VASP's r²SCAN+rVV10 gave the changes in a copy's mean energy with coverage within 0.011 eV of this program's on average (2.4% of their mean size), and 0.05 eV at worst."], "search": "At each count the learned potential PET-MAD began 48 to 96 relaxations, of ordered and random arrangements and of changes to the lowest. Another learned potential also ranked the lowest, with short anneals. DFT relaxed up to 4 of each count, and a lower one may exist.", "reaction": "5 CH4(g) → (Cp)* + 7.5 H2(g)", "how_to_read": "A further copy's energy is the mean for those added since the row before. Structures have z from the clean slab's highest atom, and leave out H. Distances between copies leave out H.", "clean_face_in_rev-vdW-DF2": {"sides_Å": [[13.18, 0.0], [-5.57, 11.94]], "repeats_of_its_smallest_cell": 4, "work_function_eV": 4.95, "highest_atoms_Å": "Si 3.93 8.14 -1.54; Si -0.75 11.13 -1.54; Si 8.62 5.16 -1.54; Si 0.13 2.17 -1.54; Si 5.28 11.49 -1.54; Si 6.16 2.53 -1.54; Si -3.21 8.50 -1.54; Si 1.47 5.52 -1.54; Ir 6.87 0.32 -0.82; Ir 2.18 3.30 -0.82; Ir 5.99 9.27 -0.82; Ir -2.50 6.29 -0.82; Ir 1.63 7.85 -0.82; Ir -3.06 10.84 -0.82; Ir 6.31 4.87 -0.82; Ir 11.00 1.88 -0.82; Ir 7.51 11.87 -0.60; Ir 8.39 2.92 -0.60; Ir -0.98 8.88 -0.60; Ir 3.71 5.90 -0.60; Ir 3.34 10.33 -0.60; Ir 4.22 1.38 -0.60; Ir 8.02 7.35 -0.60; Ir -0.47 4.36 -0.60; Si 1.00 10.04 0.00; Si 1.89 1.09 0.00; Si 5.69 7.06 0.00; Si 10.38 4.07 0.00; Si 9.12 0.68 0.00; Si 4.43 3.66 0.00; Si 8.24 9.63 0.00; Si -0.25 6.65 0.00"}, "layers": [{"copies": 1, "per_nm²": 0.6, "each_further_copy_eV": {"rev-vdW-DF2": 4.89, "r²SCAN+rVV10": 5.38, "optB88-vdW": 4.94, "RPBE": 6.39, "range": "1.50 eV, 28% of their mean size (0.49 eV without RPBE)", "signs": "agree"}, "in_rev-vdW-DF2": {"copies_by_their_bonds": {"C to 1 Ir; C to 1 Si (×2)": 1}, "bonds_to_the_slab_Å": {"C–Ir": "2.22", "C–Si": "1.93 to 1.94"}, "mean_bader_charge_e": -1.14, "work_function_eV": 4.7, "largest_move_of_a_slab_atom_Å": 0.19, "structure_Å": "C -1.06 6.51 1.92; C -2.50 6.22 1.43; C -2.83 4.80 1.92; C -1.66 4.39 2.74; C -0.69 5.33 2.73"}}, {"copies": 2, "per_nm²": 1.3, "each_further_copy_eV": {"rev-vdW-DF2": 4.82, "r²SCAN+rVV10": 5.32, "optB88-vdW": 4.86, "RPBE": 6.38, "range": "1.56 eV, 29% of their mean size (0.50 eV without RPBE)", "signs": "agree"}, "mean_of_all_copies_eV": {"rev-vdW-DF2": 4.86, "r²SCAN+rVV10": 5.35, "optB88-vdW": 4.9, "RPBE": 6.38}, "in_rev-vdW-DF2": {"copies_by_their_bonds": {"C to 1 Ir; C to 1 Si (×2)": 2}, "bonds_to_the_slab_Å": {"C–Ir": "2.21 to 2.22", "C–Si": "1.93 to 1.94"}, "to_the_nearest_other_copy_Å": "3.83", "mean_bader_charge_e": -1.17, "work_function_eV": 4.55, "largest_move_of_a_slab_atom_Å": 0.21, "structure_Å": "C 7.40 9.47 1.91; C 5.96 9.16 1.41; C 5.64 7.73 1.90; C 6.80 7.36 2.76; C 7.75 8.31 2.77; C -1.11 6.51 1.89; C -2.54 6.21 1.38; C -2.87 4.79 1.89; C -1.72 4.40 2.74; C -0.75 5.34 2.74"}}, {"copies": 3, "per_nm²": 1.9, "each_further_copy_eV": {"rev-vdW-DF2": 4.81, "r²SCAN+rVV10": 5.35, "optB88-vdW": 4.8, "RPBE": 6.37, "range": "1.57 eV, 29% of their mean size (0.55 eV without RPBE)", "signs": "agree"}, "mean_of_all_copies_eV": {"rev-vdW-DF2": 4.84, "r²SCAN+rVV10": 5.35, "optB88-vdW": 4.87, "RPBE": 6.38}, "in_rev-vdW-DF2": {"copies_by_their_bonds": {"C to 1 Ir; C to 1 Si (×2)": 3}, "bonds_to_the_slab_Å": {"C–Ir": "2.20 to 2.21", "C–Si": "1.93 to 1.94"}, "to_the_nearest_other_copy_Å": "3.84 to 3.86", "mean_bader_charge_e": -1.19, "work_function_eV": 4.43, "largest_move_of_a_slab_atom_Å": 0.24, "structure_Å": "C 7.35 9.45 1.91; C 5.92 9.14 1.40; C 5.60 7.71 1.89; C 6.76 7.33 2.74; C 7.71 8.28 2.76; C -1.13 6.50 1.88; C -2.56 6.18 1.36; C -2.89 4.76 1.87; C -1.75 4.40 2.76; C -0.79 5.34 2.76; C 2.10 3.20 1.37; C 1.77 1.78 1.87; C 2.92 1.39 2.72; C 3.89 2.33 2.72; C 3.53 3.51 1.88"}}, {"copies": 4, "per_nm²": 2.5, "each_further_copy_eV": {"rev-vdW-DF2": 4.75, "r²SCAN+rVV10": 5.3, "optB88-vdW": 4.73, "RPBE": 6.37, "range": "1.64 eV, 31% of their mean size (0.57 eV without RPBE)", "signs": "agree"}, "mean_of_all_copies_eV": {"rev-vdW-DF2": 4.82, "r²SCAN+rVV10": 5.34, "optB88-vdW": 4.83, "RPBE": 6.38}, "in_rev-vdW-DF2": {"copies_by_their_bonds": {"C to 1 Ir; C to 1 Si (×2)": 4}, "bonds_to_the_slab_Å": {"C–Ir": "2.20 to 2.21", "C–Si": "1.93 to 1.94"}, "to_the_nearest_other_copy_Å": "3.87 to 3.89", "mean_bader_charge_e": -1.21, "work_function_eV": 4.36, "largest_move_of_a_slab_atom_Å": 0.25, "structure_Å": "C 2.63 12.45 1.88; C 1.20 12.13 1.35; C 0.87 10.71 1.86; C 2.02 10.34 2.74; C 2.98 11.29 2.75; C -1.18 6.48 1.88; C -2.60 6.17 1.35; C -2.94 4.74 1.86; C -1.79 4.38 2.74; C -0.84 5.33 2.75; C 7.31 9.46 1.88; C 5.89 9.15 1.35; C 5.56 7.73 1.86; C 6.70 7.35 2.74; C 7.66 8.30 2.75; C 3.51 3.50 1.88; C 2.09 3.18 1.35; C 1.76 1.76 1.86; C 2.90 1.39 2.74; C 3.86 2.34 2.75"}}, {"copies": 5, "per_nm²": 3.2, "each_further_copy_eV": {"rev-vdW-DF2": 5.93, "r²SCAN+rVV10": 6.73, "optB88-vdW": 5.65, "RPBE": 7.16, "range": "1.51 eV, 24% of their mean size (1.08 eV without RPBE)", "signs": "agree"}, "mean_of_all_copies_eV": {"rev-vdW-DF2": 5.04, "r²SCAN+rVV10": 5.61, "optB88-vdW": 5.0, "RPBE": 6.53}, "in_rev-vdW-DF2": {"copies_by_their_bonds": {"C to 1 Ir; C to 1 Si (×2)": 3, "C to 1 Si": 2}, "bonds_to_the_slab_Å": {"C–Ir": "2.20 to 2.21", "C–Si": "1.93 to 1.97"}, "to_the_nearest_other_copy_Å": "3.35 to 3.72", "mean_bader_charge_e": -0.95, "work_function_eV": 4.48, "largest_move_of_a_slab_atom_Å": 0.25, "structure_Å": "C -3.47 12.09 1.87; C -3.16 10.67 1.34; C -4.31 9.78 1.85; C -5.12 10.66 2.74; C -4.66 11.93 2.74; C 10.63 3.18 1.87; C 10.97 1.76 1.34; C 9.85 0.84 1.86; C 9.05 1.70 2.78; C 9.47 2.98 2.77; C 1.22 9.14 1.88; C 1.52 7.71 1.37; C 0.35 6.83 1.87; C -0.47 7.73 2.72; C 0.01 8.99 2.74; C 5.89 7.35 2.11; C 4.78 7.18 3.08; C 5.16 6.30 4.05; C 6.51 5.86 3.78; C 6.98 6.48 2.66; C 5.39 2.25 2.53; C 4.66 1.71 3.55; C 3.50 2.54 3.81; C 3.51 3.60 2.94; C 4.72 3.50 2.08"}}, {"copies": 6, "per_nm²": 3.8, "each_further_copy_eV": {"rev-vdW-DF2": 6.01, "r²SCAN+rVV10": 6.76, "optB88-vdW": 5.71, "RPBE": 7.48, "range": "1.77 eV, 27% of their mean size (1.05 eV without RPBE)", "signs": "agree"}, "mean_of_all_copies_eV": {"rev-vdW-DF2": 5.2, "r²SCAN+rVV10": 5.81, "optB88-vdW": 5.12, "RPBE": 6.69}, "in_rev-vdW-DF2": {"copies_by_their_bonds": {"C to 1 Si": 4, "C to 1 Ir; C to 1 Si (×2)": 2}, "bonds_to_the_slab_Å": {"C–Ir": "2.21", "C–Si": "1.92 to 1.97"}, "to_the_nearest_other_copy_Å": "3.25 to 3.43", "mean_bader_charge_e": -0.79, "work_function_eV": 4.55, "largest_move_of_a_slab_atom_Å": 0.25, "structure_Å": "C 9.01 1.78 2.72; C 9.45 3.05 2.71; C 10.65 3.22 1.85; C 10.97 1.80 1.34; C 9.84 0.90 1.85; C -3.46 12.11 1.87; C -3.15 10.69 1.36; C -4.31 9.80 1.86; C -5.13 10.69 2.74; C -4.66 11.96 2.74; C 5.19 2.41 2.74; C 4.36 1.99 3.73; C 3.18 2.84 3.76; C 3.30 3.79 2.80; C 4.59 3.60 2.09; C 7.10 6.73 2.62; C 5.83 7.35 2.12; C 4.81 6.92 3.11; C 5.41 6.14 4.05; C 6.82 6.01 3.74; C -0.34 6.12 2.10; C -1.62 6.59 2.70; C -1.35 7.34 3.80; C 0.09 7.36 4.02; C 0.70 6.66 3.02; C 7.92 -2.29 2.58; C 8.13 -1.44 3.62; C 6.92 -0.67 3.84; C 5.97 -1.04 2.93; C 6.53 -2.11 2.08"}}, {"copies": 8, "per_nm²": 5.1, "each_further_copy_eV": {"rev-vdW-DF2": 6.25, "r²SCAN+rVV10": 6.84, "optB88-vdW": 6.53, "RPBE": 9.0, "range": "2.75 eV, 38% of their mean size (0.59 eV without RPBE)", "signs": "agree"}, "mean_of_all_copies_eV": {"rev-vdW-DF2": 5.46, "r²SCAN+rVV10": 6.07, "optB88-vdW": 5.47, "RPBE": 7.27}, "in_rev-vdW-DF2": {"copies_by_their_bonds": {"C to 1 Si": 5, "C to 1 Ir (×4); C to 1 Si": 3}, "bonds_to_the_slab_Å": {"C–Ir": "2.17 to 2.30", "C–Si": "1.83 to 2.00"}, "to_the_nearest_other_copy_Å": "2.99 to 3.29", "mean_bader_charge_e": -0.72, "work_function_eV": 4.27, "largest_move_of_a_slab_atom_Å": 0.43, "structure_Å": "C 6.11 5.95 3.22; C 5.64 6.98 2.25; C 4.38 7.47 2.88; C 4.15 6.78 4.03; C 5.23 5.85 4.25; C 1.35 10.08 3.18; C 0.32 10.01 2.10; C -0.66 9.03 2.63; C -0.24 8.57 3.84; C 1.01 9.21 4.18; C 0.75 0.79 4.22; C 0.72 1.41 3.02; C 1.90 0.97 2.20; C 2.56 -0.04 3.09; C 1.89 -0.11 4.27; C 10.79 3.32 4.17; C 9.95 3.02 3.14; C 9.92 4.15 2.16; C 10.83 5.14 2.79; C 11.35 4.64 3.94; C 0.32 4.54 1.25; C 0.25 6.03 1.60; C 1.61 6.62 1.25; C 2.56 5.47 1.22; C 1.76 4.19 1.18; C 7.94 8.45 4.18; C 7.74 9.46 3.30; C 8.61 9.25 2.09; C 9.27 7.94 2.39; C 8.87 7.49 3.61; C 5.01 1.51 1.25; C 4.92 3.00 1.60; C 6.28 3.59 1.23; C 7.23 2.45 1.18; C 6.45 1.17 1.16; C 4.07 10.54 1.27; C 5.51 10.18 1.21; C 6.31 11.45 1.21; C 5.37 12.61 1.26; C 3.99 12.02 1.60"}}, {"copies": 9, "per_nm²": 5.7, "each_further_copy_eV": {"rev-vdW-DF2": 11.64, "r²SCAN+rVV10": 12.59, "optB88-vdW": 11.25, "RPBE": 13.9, "range": "2.65 eV, 21% of their mean size (1.34 eV without RPBE)", "signs": "agree"}, "mean_of_all_copies_eV": {"rev-vdW-DF2": 6.15, "r²SCAN+rVV10": 6.79, "optB88-vdW": 6.11, "RPBE": 8.01}, "in_rev-vdW-DF2": {"copies_by_their_bonds": {"C to 1 Si": 5, "C to 1 Ir; C to 1 Ir and 1 Si; C to 1 Si": 1, "C to 1 Ir": 1, "C to 1 Ir; C to 1 Si": 1, "C to 1 Ir (×4); C to 1 Si": 1}, "bonds_to_the_slab_Å": {"C–Ir": "2.14 to 2.38", "C–Si": "1.84 to 2.30"}, "to_the_nearest_other_copy_Å": "2.82 to 3.08", "mean_bader_charge_e": -0.59, "work_function_eV": 4.21, "largest_move_of_a_slab_atom_Å": 0.55, "structure_Å": "C 4.66 2.06 3.08; C 4.29 2.00 4.39; C 3.47 3.15 4.69; C 3.31 3.89 3.56; C 4.17 3.31 2.45; C 8.32 2.16 2.68; C 8.97 0.97 2.85; C 8.54 0.05 1.81; C 7.22 0.64 1.27; C 7.40 2.07 1.56; C 10.59 4.55 2.24; C 10.59 5.98 2.66; C 10.60 6.07 4.02; C 10.53 4.74 4.57; C 10.50 3.83 3.55; C 0.45 9.89 2.02; C 0.31 8.90 3.15; C -0.60 9.37 4.04; C -1.19 10.59 3.53; C -0.64 10.86 2.32; C 3.52 9.00 3.34; C 3.60 7.72 3.99; C 4.40 6.90 3.25; C 4.93 7.65 2.08; C 4.25 8.97 2.19; C 6.73 4.56 3.21; C 7.02 5.54 4.12; C 7.68 6.62 3.46; C 7.84 6.27 2.13; C 7.22 4.97 1.88; C -0.06 2.05 3.01; C -0.91 1.45 2.06; C -0.22 0.40 1.39; C 1.19 0.46 1.89; C 1.19 1.46 2.92; C 0.32 4.63 1.15; C 0.23 6.11 1.54; C 1.60 6.70 1.17; C 2.54 5.55 1.16; C 1.75 4.28 1.11; C 9.13 9.78 4.15; C 9.35 9.30 2.89; C 8.08 9.38 2.11; C 7.13 10.04 3.06; C 7.76 10.24 4.25"}}], "denser_layers": "The search stopped once further copies bound over 3.5 eV more weakly than a lone one on PET-MAD. Beyond 8 in the cell further copies bind over 3.5 eV more weakly than a lone one in rev-vdW-DF2, so those rows are forced packings. A real layer may saturate well before that.", "lower_structures": ["In rev-vdW-DF2, with 9 in the cell, a start in which a copy rose out of contact with the slab ended 2.14 eV a cell lower, so that layer is at best metastable."], "whether_the_methods_agree_on_further_copies": {"margin_eV": 0.05, "on_each_member's_sign": {"agree": 8, "disagree": 0}, "on_each_pair's_order": {"agree": 21, "disagree": 0, "too_close_to_tell": 7}}, "run_times": ["a search for a fragment's layers with the learned potential PET-MAD (196 atoms): 4,576 s on 16 vCPUs (AMD EPYC).", "anneals by molecular dynamics, and relaxations with a learned potential, and not DFT, 8 runs (106 to 186 atoms): 100 to 139 s each on one shared H100.", "relaxations with a learned potential, and not DFT, 8 runs (106 to 186 atoms): 1 to 3 s each on one shared H100.", "rev-vdW-DF2 relaxation of a slab in our DFT code, 34 runs (96 to 186 atoms): 55 to 1,831 s each on 16 vCPUs (AMD EPYC, Intel Xeon).", "rev-vdW-DF2 single point on a slab in our DFT code, with a search for lower electronic states, 10 runs (96 to 186 atoms): 29 to 537 s each on 16 vCPUs (AMD EPYC).", "r²SCAN+rVV10 single point on a slab in our DFT code, with a search for lower electronic states, 9 runs (96 to 186 atoms): 116 to 325 s each on 16 vCPUs (AMD EPYC, Intel Xeon).", "optB88-vdW single point on a slab in our DFT code, with a search for lower electronic states, 9 runs (96 to 186 atoms): 31 to 84 s each on 16 vCPUs (AMD EPYC).", "RPBE single point on a slab in our DFT code, with a search for lower electronic states, 9 runs (96 to 186 atoms): 21 to 61 s each on 16 vCPUs (AMD EPYC, Intel Xeon)."]}